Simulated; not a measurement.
{"formula": "AgTiSnS4", "space_group": "Imma", "property": "relaxed structure and formation energy", "method": {"name": "r²SCAN", "program": "dft", "known_error": "On compounds other than oxides and halides in our tests, it missed measured formation enthalpies by 0.06 eV per atom and volumes by 1.6% on average. Its competing phases and elements may have used one too. Put on one zero, their energies agreed within 0.13 meV per atom in nine of ten, but about one magnetic run in fifty ended in another state."}, "notes": ["A learned potential took the relaxation's first steps, and DFT finished it. No distortion of lower symmetry was looked for, except any that an order of spins or orbitals brings, so the crystal may be unstable against one.", "The values with spin–orbit coupling rest on a further run, with no atom moved and the spins started along c. All the others leave it out.", "The hull is built from a list of measured and predicted phases of these elements, in the same method. Most of those were relaxed by a learned potential and then loosely by DFT, which in a few left the potential's cell as it was.", "In our tests the cohesive energies of 22 transition metals missed by 0.4 eV per atom on average, and a compound carries its elements' errors in proportion.", "A label such as S1 counts that element's sites, in the structure's order.", "Our list of phases has no other structure of this formula, so none was compared."], "caution": "Some of these results are doubtful; see the notes after them.", "values": {"formation_energy_eV_per_atom": -0.854, "energy_above_hull_meV_per_atom": 0, "cohesive_energy_eV_per_atom": 4.09, "band_gap_eV": 0.0, "states_at_fermi_level_per_eV_per_atom": 0.26, "unenhanced_sommerfeld_coefficient_mJ_per_K2_per_mol_of_atoms": 0.62, "density_g_per_cm3": 4.48, "volume_Å3_per_atom": 21.34, "magnetic_order": "antiferromagnetic", "kind_of_order_is_decided_in_this_method": true, "net_moment_μB_per_formula_unit": 0.0, "formation_energy_with_spin_orbit_eV_per_atom": -0.851, "band_gap_with_spin_orbit_eV": 0.0, "states_at_fermi_level_with_spin_orbit_per_eV_per_atom": 0.26, "dimensions_of_bonding": 3, "is_polar": false, "nearest_neighbours_Å": {"Ti–S": 2.43, "Ag–S": 2.49, "Sn–S": 2.62}, "neighbours": {"Ag": "4 S (2 at 2.49 and 2 at 2.53 Å) [AgS₄ tetrahedron, angles 93 to 117°]", "Ti": "6 S (2 at 2.43 and 4 at 2.49 Å) [TiS₆ octahedron, angles 86 to 94°]", "Sn": "6 S (2 at 2.62 and 4 at 2.64 Å) [SnS₆ octahedron, angles 81 to 99°]", "S1": "2 Ti at 2.49 Å, 1 Ag at 2.49 Å and 1 Sn at 2.62 Å", "S2": "1 Ti at 2.43 Å, 1 Ag at 2.53 Å and 2 Sn at 2.64 Å"}, "shortest_distances_of_other_pairs_Å": {"Ti–Ti": 3.63, "Ti–Sn": 3.77, "Sn–Sn": 3.82}, "lowest_mixture_of_other_formulas": [{"formula": "AgTi4S8", "space_group": "C2/m", "share_of_atoms": 0.464, "formation_energy_eV_per_atom": -1.387, "structure_is_by_analogy": true}, {"formula": "SnS2", "space_group": "P-3m1", "share_of_atoms": 0.429, "formation_energy_eV_per_atom": -0.492, "structure_is_from": "the Materials Project"}, {"formula": "Ag", "share_of_atoms": 0.107}], "energy_above_that_mixture_meV_per_atom": 0}, "structure": {"cell": {"a": 7.266, "b": 7.645, "c": 10.758}, "sites": [["Ag", "4e", 0, 0.25, 0.637], ["Ti", "4c", 0.25, 0.25, 0.25], ["Sn", "4a", 0, 0, 0], ["S", "8h", 0, 0.0282, 0.2425], ["S", "8i", 0.2473, 0.25, 0.0242]], "relaxed_in": "r²SCAN", "before_relaxation": {"source": "a calculated one, made by putting other elements into a structure from the Materials Project or the Crystallography Open Database and relaxing it with the learned potential PET-OMat", "space_group": "Imma", "cell": {"a": 7.34, "b": 7.718, "c": 10.77}, "sites": [["Ag", "4e", 0, 0.25, 0.6372], ["Ti", "4c", 0.25, 0.25, 0.25], ["Sn", "4a", 0, 0, 0], ["S", "8h", 0, 0.0308, 0.2448], ["S", "8i", 0.2473, 0.25, 0.024]]}}, "notes_on_the_results": {"notes": ["The states at the Fermi level are averaged over about 0.1 eV. Its bands overlap so little that this average may be what gives it most of them, so they and the Sommerfeld coefficient are only rough.", "Through its 4 S, Ag shares corners with 6 Ti and 6 Sn. Through its 6 S, Ti shares edges with 2 Ti and 4 Sn, and corners with 6 Ag. Through its 6 S, Sn shares edges with 4 Ti and 2 Sn, and corners with 6 Ag.", "The formation energy is relative to fcc Ag, ω-Ti (lower in r²SCAN than its usual form), grey Sn and orthorhombic S₈.", "The relaxed crystal is itself among the listed phases, one built by analogy with a form of AgCrSnS₄.", "Only some starts reach its moments, and DFT often gives such a metal moments that the real one lacks, so this one's may not be real.", "It has no gap, as the valence and conduction bands overlap, by at least 0.03 eV.", "With spin–orbit coupling it has no gap, as the valence and conduction bands overlap by at least 0.03 eV. Without it there is none, as they overlap by at least 0.03 eV. The two overlaps come from different k-points, so a change in them needn't all be the coupling's."]}, "run_times": {"relaxation_and_ground_state": ["The learned potential PET-MAD, first guess at the structure, which DFT may not use (14 atoms): 10 s on 4 vCPUs (AMD EPYC).", "r²SCAN single point, 3 runs (14 atoms): from 19 s (5×5×5 k-mesh, light settings) to 50 s (45 k-points, spin-polarised) on 4 vCPUs (AMD EPYC), summing to 89 s.", "r²SCAN single point, 10 runs: from 9 s (14 atoms, 5×5×5 k-mesh, spin-polarised, light settings) to 64 s (28 atoms, 64 k-points, spin-polarised, light settings) on 16 vCPUs (AMD EPYC), summing to 4.4 min.", "r²SCAN relaxation (14 atoms, 5×5×5 k-mesh, 6 steps): 15 s on 16 vCPUs (AMD EPYC).", "r²SCAN single point (28 atoms, 64 k-points, spin-polarised, light settings): 67 s on 16 vCPUs (AMD EPYC).", "r²SCAN single point with band energies, 3 runs (28 atoms, 150 k-points, spin-polarised): from 50 s (bands at 28 k-points) to 1.9 min (bands at 103 k-points) on 16 vCPUs (AMD EPYC), summing to 3.9 min.", "r²SCAN single point with density of states (28 atoms, 32 k-points, 256-point k-mesh for the density of states, spin-polarised): 56 s on 16 vCPUs (AMD EPYC).", "r²SCAN+SOC single point with density of states (28 atoms, 32 k-points, 256-point k-mesh for the density of states): 16 min on 16 vCPUs (AMD EPYC).", "r²SCAN+SOC single point with band energies (28 atoms, 32 k-points, bands at 14 k-points): 8.1 min on 16 vCPUs (AMD EPYC).", "Together these used 9.3 vCPU-hours."]}}